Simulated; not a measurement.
{"formula": "BaY2Si2O7F2", "space_group": "P-1", "property": "point defect", "of": {"defect": "Y vacancy", "site": ["Y", "2i", 0.1729, 0.2017, 0.624]}, "method": {"name": "r²SCAN supercell at one k-point, searched from several starting structures in PBEsol, corrected for its size, and set against HSE06's band edges", "program": "VASP 6.6.1, with our DFT code for the band edges and the permittivity, and pydefect 0.10.1 for the correction"}, "notes": ["Only the nearest neighbours are listed, so longer bonds may be left out.", "The remaining notes are on the crystal's structure and ground state.", "The gap in r²SCAN is typically 20 to 30% too narrow, by our tests."], "caution": "Some of these results are doubtful; see the notes after them.", "values": {"stable_charges": null, "transition_levels": null, "formation_energy_with_fermi_level_at_valence_band_top_eV": null, "formation_energy_with_fermi_level_in_mid_gap_eV": null}, "structure": {"cell": {"a": 5.168, "b": 6.842, "c": 11.744, "alpha": 92.96, "beta": 102.14, "gamma": 111.48}, "sites": [["Ba", "2i", 0.094, 0.3803, 0.2497], ["Y", "2i", 0.1729, 0.2017, 0.624], ["Y", "2i", 0.3166, 0.1948, 0.9559], ["Si", "2i", 0.2722, 0.9321, 0.218], ["Si", "2i", 0.372, 0.7516, 0.5656], ["O", "2i", 0.0215, 0.2737, 0.7909], ["O", "2i", 0.1272, 0.8534, 0.5558], ["O", "2i", 0.1722, 0.0587, 0.1168], ["O", "2i", 0.2942, 0.554, 0.6399], ["O", "2i", 0.3171, 0.0689, 0.3476], ["O", "2i", 0.4253, 0.7027, 0.4395], ["O", "2i", 0.448, 0.1183, 0.7846], ["F", "2i", 0.2862, 0.8261, 0.9457], ["F", "2i", 0.346, 0.4817, 0.0705]], "relaxed_in": "r²SCAN", "starting_structure": "a measured one from the Crystallography Open Database"}, "ground_state": {"method": "r²SCAN", "program": "our DFT code", "energy_above_hull_meV_per_atom": 0, "magnetic_order": "none"}, "notes_on_the_results": {"notes": ["Charges from +3 to −3 were calculated, in a supercell of 84 atoms whose images lie 10.0 Å apart. There, at one mean-value k-point, away from Γ, VASP relaxed 65 defect structures with PBEsol, and then, with r²SCAN, the best at each charge that the defect held. A relaxation stops, often at its first step in the second functional, once it is predicted to gain under 4 meV more in the first or 8 meV in the second, and that gain is counted. One that runs out of steps may have up to 50 meV left. The size correction (after Kumagai and Oba) uses a static permittivity of 9.1 to 10.8 by axis. Of two sites it is on the one that is lowest at a charge of −3, by 0.83 eV in PBEsol. Its other charges were started only there, and on another site its levels may differ.", "The band edges are HSE06's, by our DFT code, 6.9 eV apart. Aligned by the mean electrostatic potential, HSE06's valence-band top lies 0.81 eV below r²SCAN's, and its conduction-band bottom 0.28 eV above r²SCAN's, whose gap is 5.84 eV with the supercell's settings. Unless it is said below, a deep level stays put while those edges move, so its depth changes by that edge's shift.", "The defect's levels aren't settled, since at a charge of −1 a run didn't finish or didn't settle.", "The study goes on without counting those runs of the defect, so none of the numbers below is settled. As the Fermi level rises through the gap, the defect's charge goes from +3 to +2, then +1, then −2, then −3. (+3/+2) lies 0.68 eV above the valence-band top and 6.25 eV below the conduction-band bottom. (+2/+1) lies 1.14 eV above the valence-band top and 5.79 eV below the conduction-band bottom. (+1/−2) isn't settled: it comes out 1.24 eV above the valence-band top and 5.69 eV below the conduction-band bottom, but would move towards the trapped hole's level by as much as that one is too deep, divided by its change of charge. The crossing (+1/−3) doesn't depend on that, and lies 1.56 eV above the valence-band top. (−2/−3) lies 2.50 eV above the valence-band top and 4.43 eV below the conduction-band bottom: its hole traps itself on a single O (one with 2 Ba and 1 Si neighbours). That comes from the closed shell's own orbital, counted from the band edge, which avoids the self-interaction that spreads such a carrier. This level moves with that edge, so HSE06's shift is no part of its depth.", "At a charge of −3, its 7 nearest O (at first 2.24 to 2.63 Å away) move by up to 0.6 Å outwards. At a charge of +1, one O atom nearby moves 3.3 Å, into the empty site, and then has 2 O at 1.46 to 1.50 Å. At a charge of +2, with one unpaired electron and 79% of the atoms' spin on two O, one O atom nearby moves 3.1 Å, into the empty site, and then has 1 O at 1.23 Å. At a charge of +3, one O atom nearby moves 3.2 Å, into the empty site, and then has 2 O at 1.30 to 1.57 Å, and 4 atoms have between them formed 3 O–O bonds of 1.30 to 1.58 Å. At a charge of −2 the defect has the trapped hole. 82% of its orbital is on one O, with 11% on another O nearby. The first O's bond to Si, of 1.59 Å, lengthens by 0.08 Å, and its 2 bonds to Ba, of 2.60 to 2.67 Å, lengthen by between 0.12 and 0.25 Å.", "Formation energy, not settled: 1.12 eV with the Fermi level in mid-gap (3.47 eV at the valence-band top and −9.28 eV at the conduction-band bottom), under the conditions of growth that favour the defect most, with a chemical potential, counted from the element at 0 K, of −8.65 eV for Y, in equilibrium with O₂ gas at 1000 K and 1 bar, solid Ba₄Y₃F₁₇ from the Materials Project, solid SiO₂ from the Materials Project and solid BaSi₂O₅ from the Materials Project. Under the conditions that favour it least, it costs 5.90 eV more. Where the energy is below zero, the defect would form until it had moved the Fermi level.", "At a charge of −2 the defect can capture an electron from the conduction-band bottom, which frees 4.43 eV. Its luminescence isn't settled, since its levels aren't, so these numbers are only for information. The atoms then move, by 3.4 amu^½ Å in mass-weighted distance, and give 1.40 eV to phonons, so the emission peaks at 3.03 eV. Of that relaxation, 0.41 eV is the correction for the cell's size, mostly for the ions' polarisation beyond it. The motion and its forces are only those within the cell. By the forces that set off that motion, the phonons' mean energy is 74 meV, and so the Huang–Rhys factor is 19. That makes the band 0.76 eV wide at half its height in the cold, and 0.80 eV at 300 K. The two states' parabolas cross 1.6 eV up, which is the classical barrier to capture without light. Any error in HSE06's gap passes into these energies.", "At a charge of −1 at least one starting structure didn't settle, or rearranged the whole cell, and is left out. At a charge of −1 or above, the vacancy's holes can bond the anions around it in many ways. So further starting structures brought those anions together, or moved one towards the empty site. The most promising new structures, if any, were also relaxed in r²SCAN, and count where it finds them clearly lower. A still lower one isn't ruled out."], "on_the_method": {"known_error": "This sort of defect wasn't checked systematically, but donors' levels deeper than 0.1 eV were 0.4 eV from measured ones on average, and anion vacancies' 0.6 eV; formation energies were 0.5 eV off for Schottky and Frenkel pairs, nearly all in halides, and a like calculation of neutral oxygen vacancies was 0.8 eV off."}}, "run_times": {"this_property": ["Our DFT code, r²SCAN single point (28 atoms, 30 k-points): 21 s on 4 vCPUs (Intel Xeon Platinum 8488C).", "Our DFT code, HSE06 single point with band energies (28 atoms, 18 k-points, bands at 1 k-point): 2.9 min on 16 vCPUs (AMD EPYC).", "Our DFT code, r²SCAN single point with band energies (28 atoms, 72 k-points, bands at 4 k-points): 14 s on 16 vCPUs (AMD EPYC).", "Our DFT code, r²SCAN DFPT Γ-point phonons, permittivity and Born charges with their ground state (28 atoms, 30 k-points, further k-points of its own for the field's response): 90 s on 16 vCPUs (AMD EPYC).", "pydefect, finite-size charge corrections, 76 runs: 2 to 4 s each on 4 vCPUs, summing to 3.1 min.", "Its runs, timed or not, include those on the perfect crystal, and any on an element, but not those behind its hull of competing phases."]}}